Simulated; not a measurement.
{"formula": "Ti5NiZn4", "space_group": "P4/mmm", "property": "a calculation that gave no result", "of": {"calculation": "magnetocrystalline anisotropy", "settings": {"functional": "r2SCAN", "self-consistent": false}}, "method": {"name": "magnetocrystalline anisotropy, for the crystal as relaxed in r²SCAN", "program": "dft"}, "notes": ["The remaining notes are on the crystal's structure and ground state.", "r²SCAN can give a metal moments that are too large, or that the real one lacks, and can choose the wrong order."], "caution": "The crystal's structure or ground state is in some doubt; see the notes after the results.", "structure": {"cell": {"a": 2.813, "c": 18.91}, "sites": [["Ti", "1a", 0, 0, 0], ["Ti", "2g", 0, 0, 0.2047], ["Ti", "2g", 0, 0, 0.4101], ["Ni", "1d", 0.5, 0.5, 0.5], ["Zn", "2h", 0.5, 0.5, 0.1023], ["Zn", "2h", 0.5, 0.5, 0.3068]], "relaxed_in": "r²SCAN", "starting_structure": "a calculated one from the Alexandria database"}, "ground_state": {"method": "r²SCAN", "program": "dft", "energy_above_hull_meV_per_atom": 28, "magnetic_order": "ferrimagnetic", "kind_of_order_is_decided_in_this_method": false}, "notes_on_the_results": {"notes": ["The anisotropy is not settled, since the spins' response to spin–orbit coupling could not be solved.", "The remaining notes are on the crystal's structure and ground state.", "The crystal's relaxation moved far from the starting structure.", "The magnetic order is undecided, since the lowest states are too close to rank with confidence."]}, "run_times": {"this_calculation": ["r²SCAN single point with force-theorem magnetic anisotropy, stopped by an error (10 atoms, 242 k-points, spin-polarised): 39 s on 16 vCPUs (AMD EPYC)."]}}